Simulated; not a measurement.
{"formula": "V4Mo3Ru", "space_group": "Pmmm", "property": "electric field gradients and quadrupole couplings", "method": {"name": "r²SCAN", "program": "dft", "known_error": "In our tests on 74 crystals, 83 quadrupole couplings of various elements lay typically 10% from the measured ones, and within 25% four times in five, though small ones can be far off."}, "notes": ["The gradients are for atoms at rest. Vzz is the tensor's principal value of largest size. A coupling is the size of eQVzz/h, for the isotope's tabulated quadrupole moment Q (Stone, IAEA, INDC(NDS)-0833, 2021). A site's number counts its element's sites in the structure's order."], "caution": "Some of these results are doubtful; see the notes after them.", "values": {"sites": {"V1": {"Vzz_1e21_V_per_m2": 0.38, "asymmetry": 0.26, "Vzz_axis": "along c", "isotope": "51V", "quadrupole_coupling_size_MHz": 0.48, "highest_NQR_line_MHz": 0.102}, "V2": {"Vzz_1e21_V_per_m2": 1.12, "asymmetry": 0.79, "Vzz_axis": "along b", "isotope": "51V", "quadrupole_coupling_size_MHz": 1.41, "highest_NQR_line_MHz": 0.281}, "V3": {"Vzz_1e21_V_per_m2": 0.27, "asymmetry": 0.82, "Vzz_axis": "along c", "isotope": "51V", "quadrupole_coupling_size_MHz": 0.339, "highest_NQR_line_MHz": 0.067}, "Mo1": {"Vzz_1e21_V_per_m2": -1.12, "asymmetry": 0.15, "isotope": "95Mo", "quadrupole_coupling_size_MHz": 0.597, "highest_NQR_line_MHz": 0.178}, "Mo2": {"Vzz_1e21_V_per_m2": -2.43, "asymmetry": 0.11, "isotope": "95Mo", "quadrupole_coupling_size_MHz": 1.29, "highest_NQR_line_MHz": 0.387}, "Ru": {"Vzz_1e21_V_per_m2": 6.0, "asymmetry": 0.28, "isotope": "101Ru", "quadrupole_coupling_size_MHz": 66.8, "highest_NQR_line_MHz": 19.7}}}, "structure": {"cell": {"a": 3.037, "b": 4.297, "c": 8.611}, "sites": [["V", "1a", 0, 0, 0], ["V", "1c", 0, 0, 0.5], ["V", "2r", 0, 0.5, 0.2525], ["Mo", "1f", 0.5, 0.5, 0], ["Mo", "2s", 0.5, 0, 0.2539], ["Ru", "1h", 0.5, 0.5, 0.5]], "relaxed_in": "r²SCAN", "starting_structure": "a calculated one from the Alexandria database"}, "ground_state": {"method": "r²SCAN", "program": "dft", "energy_above_hull_meV_per_atom": 3, "magnetic_order": "none"}, "notes_on_the_results": {"notes": ["At V1, a coarser mesh of k-points changes the gradient by 7%.", "At V3, a coarser mesh of k-points changes the gradient by 15%.", "By Löwdin's projections, V1's d orbitals hold 3.91 electrons, and dxy + dx²−y² − (dxz + dyz)/2 − dz² is +0.04, with z along the axis of Vzz; V2's d orbitals hold 3.86 electrons, and dxy + dx²−y² − (dxz + dyz)/2 − dz² is +0.22, with z along the axis of Vzz; V3's d orbitals hold 3.88 electrons, and dxy + dx²−y² − (dxz + dyz)/2 − dz² is +0.09, with z along the axis of Vzz. These counts move charge from anions to cations, so they compare only between sites with like neighbours, and to about 0.03 electron. A positive imbalance makes Vzz more positive, but uneven p orbitals, which aren't counted, often outweigh it.", "At Mo1, Mo2 and Ru, a coarser mesh of k-points may change the gradient by up to a quarter, or by 0.04 × 10²¹ V/m² where it is small.", "Where the asymmetry is near 1, Vzz's sign and axis say little."]}, "run_times": {"this_property": ["r²SCAN single point with electric field gradients, 2 runs (8 atoms): 15 s (1,632 k-points) and 24 s (3,458 k-points) on 16 vCPUs (AMD EPYC).", "r²SCAN single point (8 atoms, 800 k-points): 32 s on 4 vCPUs (AMD EPYC).", "Together these used 13 vCPU-minutes."]}}